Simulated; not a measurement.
{"material": "amorphous SiO₂/largely crystalline HfO₂ with an oxide layer of Ac", "family": "dipole layers between amorphous silica and largely crystalline hafnia", "design": {"dopant": "Ac", "codopant": null, "share": 50}, "added_cations_1e14_per_cm2": {"Ac": 7.26}, "method": "Learned potentials made this structure. NEP89 quenched the two films, and PET-MAD relaxed them, and then, with every mass set to 25 u, melted the middle of the stack at 5000 K, held it at 3200 K for 4.5 ps, cooled it to 1400 K in 9 ps and then to 100 K, and relaxed it. r²SCAN at 500 eV (PAW, Γ point, dipole correction) then relaxed it for up to 12 steps, towards 0.12 eV/Å. Atoms tagged 0 stayed where the potentials put them, and those tagged 2 moved as one body. The undoped stacks' and crystalline oxides' values were calculated beforehand in the DFT code, with the same PAW files. A threshold shift is the vacuum step of a blank, which is the same stack with a layer of HfO₂, less this stack's.", "check_against_measurements": "This method missed its check: for six elements, differences between mean shifts were 0.32 V off, where 0.25 was allowed and predicting no change gives 0.44. That supports a large change's direction, and not its size. The other quantities are unchecked. No measured shift was compared for Ac.", "limits": "There is no silicon channel, gate metal or fixed charge, and the layer was put at the interface by hand. The potentials have no explicit long-range electrostatics. PET-MAD's energies favour large dipoles more than r²SCAN's do, so it probably exaggerates differences between layers. The slab's free faces can set its gap. The melt's height is fixed by an assumed volume for each oxide, which the added thickness mostly repeats.", "note": "This is one small glass. Its step scatters from glass to glass by 0.6 to 1.2 V, depending on the layer, so only the mean of many is a prediction. A state's shares are as the DFT code divides it among the atoms, and another division would give other shares.", "zero_of_the_shifts": "The blank only adds HfO₂ to HfO₂, which should shift nothing, yet its vacuum step lies 0.26 ± 0.05 V from that of the stack with no layer, for an unknown cause. So the zero of these shifts is unsure by about that much, and those from the blank were mostly more negative than the measured ones.", "threshold_shift_of_all_cells_V": {"mean": -0.705, "standard_error": 0.076, "cells": 128, "mean_from_the_stack_with_no_layer": -0.44}, "r2SCAN": {"vacuum_step_hafnia_less_silica_eV": 0.446, "slab_gap_eV": 3.661, "highest_filled_state_shares": {"O": 0.93, "Si": 0.0, "Hf": 0.02, "Ac": 0.04}, "lowest_empty_state_shares": {"O": 0.71, "Si": 0.24, "Hf": 0.0, "Ac": 0.05}, "threshold_shift_V": -1.22, "largest_force_left_eV_per_angstrom": 0.109, "dopants": {"Ac": {"effective_coordination_number": 5.32, "oxygen_bond_angstrom": 2.513, "share_of_its_oxygens_on_Si": 0.57, "share_of_its_oxygens_on_Hf": 0.39}}, "Si_O_Si_bridges": 41, "oxygens_on_one_Si": 13, "O_O_bonds": 0}, "structure_from_the_learned_potentials": {"cell_angstrom": [10.5, 10.5, 30.0], "elements": "O O O O O O Si O O O O Si O Si O O O O O O Si Si O O O Si O O Si Si O O Si O O O Si Si O O O Si O Si O Si O O O O O Si Si Si O O Si Si O Si O Si O Si O O O Si O O O Si O O O Hf O O O Hf Hf Hf O O O Hf Hf O O O O O O O O O O O Hf O O Hf O Hf O Hf O O Hf Hf O O Hf O O Hf Hf Hf O O O O O Hf Hf Hf O O O O O O Hf O O O Hf Hf O O Hf Hf O O Ac O Ac Ac O O O O Ac Ac O Ac Ac Ac O O O O O O", "tags": "10001101011011010100010001101011110100110100101110011000110110110010001012112222121121221212222111111221211221212112211222212111121221121112221211111111111111111111", "positions_angstrom": [[0.381, 2.061, 14.581], [0.661, 9.747, 8.195], [6.392, 0.08, 5.93], [7.056, 6.276, 7.82], [4.3, 5.492, 17.346], [6.44, 4.912, 9.778], [3.548, 4.322, 8.442], [5.246, 4.782, 14.4], [1.014, 5.761, 5.572], [1.15, 6.234, 10.301], [8.508, 7.115, 15.129], [2.032, 4.522, 5.871], [6.276, 7.933, 14.198], [9.816, 1.263, 10.689], [0.21, 8.219, 6.077], [8.892, 1.978, 9.515], [8.786, 9.761, 6.92], [3.808, 5.344, 9.664], [6.623, 9.384, 8.345], [3.448, 2.837, 9.09], [7.683, 5.137, 8.751], [7.676, 7.219, 13.762], [4.848, 4.446, 7.473], [6.923, 8.059, 5.995], [3.56, 4.6, 5.22], [10.228, 6.426, 9.54], [5.115, 5.69, 11.883], [0.083, 6.417, 7.984], [1.592, 10.17, 9.438], [8.781, 2.547, 7.945], [9.161, 10.327, 11.177], [2.21, 2.652, 12.676], [4.717, 8.538, 14.251], [3.697, 7.331, 14.483], [0.452, 0.403, 5.817], [10.05, 2.148, 12.01], [10.4, 6.648, 6.374], [6.131, 1.59, 6.498], [0.311, 4.362, 13.301], [8.562, 8.224, 12.791], [1.228, 3.154, 5.422], [0.631, 2.78, 13.117], [7.602, 1.926, 7.057], [0.953, 1.858, 6.383], [10.026, 7.879, 10.579], [5.069, 4.354, 5.866], [8.866, 5.653, 9.796], [5.261, 7.5, 9.856], [6.016, 3.235, 12.447], [2.431, 1.623, 6.993], [10.278, 2.245, 7.438], [4.888, 0.524, 15.902], [8.744, 8.782, 11.293], [3.51, 1.493, 8.185], [5.62, 2.829, 5.546], [5.017, 1.381, 7.651], [6.089, 8.958, 9.829], [6.022, 4.746, 12.983], [8.871, 6.285, 5.887], [5.224, 5.929, 10.261], [0.818, 0.886, 10.166], [7.275, 6.494, 6.229], [7.406, 5.707, 13.145], [1.191, 7.652, 11.178], [2.263, 4.556, 7.483], [8.531, 4.134, 7.813], [5.474, 10.187, 10.612], [10.399, 9.663, 6.75], [6.222, 5.468, 5.474], [3.064, 0.186, 8.994], [1.876, 8.928, 10.455], [7.186, 9.444, 6.81], [0.52, 0.815, 17.176], [4.069, 10.216, 24.768], [1.477, 7.348, 12.667], [9.29, 7.952, 20.72], [9.305, 2.569, 22.767], [7.565, 7.776, 24.723], [7.571, 10.218, 24.771], [5.816, 3.817, 24.351], [5.852, 2.83, 20.676], [7.568, 1.158, 23.246], [0.617, 1.428, 21.021], [7.545, 1.405, 21.11], [4.067, 2.523, 24.718], [0.723, 0.405, 19.167], [4.071, 6.403, 23.245], [9.318, 0.039, 22.957], [0.513, 5.689, 17.324], [4.066, 4.966, 24.776], [2.345, 1.671, 19.06], [2.311, 2.563, 22.766], [0.571, 4.962, 24.78], [9.313, 7.817, 22.765], [5.82, 0.04, 22.954], [5.906, 6.806, 19.135], [4.098, 3.967, 20.878], [2.391, 6.838, 19.091], [2.318, 2.924, 20.673], [7.546, 6.655, 21.124], [0.554, 3.96, 20.869], [5.821, 9.068, 24.343], [5.814, 2.566, 22.763], [4.113, 5.419, 19.404], [7.566, 4.967, 24.78], [9.323, 2.776, 20.642], [9.253, 1.291, 19.166], [0.561, 2.52, 24.721], [9.315, 3.817, 24.355], [5.766, 8.111, 20.657], [5.82, 5.287, 22.961], [4.043, 9.241, 20.836], [7.568, 6.406, 23.251], [4.094, 6.723, 21.055], [0.316, 9.213, 20.312], [2.322, 9.065, 24.343], [0.572, 6.4, 23.248], [7.451, 0.224, 19.313], [4.065, 0.833, 17.272], [2.327, 7.812, 22.759], [7.561, 2.524, 24.723], [4.075, 7.773, 24.716], [9.32, 5.29, 22.968], [2.286, 8.173, 20.57], [4.068, 1.154, 23.243], [0.524, 5.422, 19.343], [0.582, 6.725, 21.054], [8.157, 9.782, 17.637], [9.212, 6.796, 19.121], [0.577, 7.771, 24.715], [7.476, 5.524, 17.269], [2.32, 5.285, 22.958], [9.319, 9.069, 24.348], [5.712, 9.465, 18.95], [9.334, 4.192, 19.077], [0.569, 10.212, 24.774], [7.624, 5.378, 19.394], [4.081, 0.252, 19.334], [4.081, 1.43, 21.037], [2.316, 0.037, 22.954], [0.567, 1.152, 23.248], [2.317, 3.816, 24.351], [2.381, 9.602, 18.99], [5.821, 7.815, 22.759], [9.649, 4.972, 15.56], [4.828, 9.352, 15.732], [4.464, 1.262, 12.242], [6.823, 7.88, 17.037], [5.901, 1.535, 19.094], [7.489, 8.366, 10.458], [4.449, 9.628, 13.148], [6.416, 1.028, 15.918], [2.184, 2.342, 16.37], [8.946, 0.899, 15.894], [4.031, 1.42, 14.832], [6.035, 3.748, 16.547], [2.714, 5.208, 13.205], [2.549, 6.733, 16.59], [2.182, 4.658, 15.389], [2.322, 4.318, 19.072], [8.336, 3.099, 16.006], [7.598, 3.925, 20.88], [7.656, 9.18, 20.597], [5.856, 4.203, 19.072]]}, "structure_after_r2SCAN": {"cell_angstrom": [10.5, 10.5, 30.0], "elements": "O O O O O O Si O O O O Si O Si O O O O O O Si Si O O O Si O O Si Si O O Si O O O Si Si O O O Si O Si O Si O O O O O Si Si Si O O Si Si O Si O Si O Si O O O Si O O O Si O O O Hf O O O Hf Hf Hf O O O Hf Hf O O O O O O O O O O O Hf O O Hf O Hf O Hf O O Hf Hf O O Hf O O Hf Hf Hf O O O O O Hf Hf Hf O O O O O O Hf O O O Hf Hf O O Hf Hf O O Ac O Ac Ac O O O O Ac Ac O Ac Ac Ac O O O O O O", "tags": "10001101011011010100010001101011110100110100101110011000110110110010001012112222121121221212222111111221211221212112211222212111121221121112221211111111111111111111", "positions_angstrom": [[0.461, 2.125, 14.476], [0.661, 9.747, 8.195], [6.392, 0.08, 5.93], [7.056, 6.276, 7.82], [4.488, 5.657, 17.219], [6.418, 4.91, 9.732], [3.548, 4.322, 8.442], [5.31, 4.723, 14.287], [1.014, 5.761, 5.572], [1.134, 6.262, 10.317], [8.559, 7.108, 15.017], [2.032, 4.522, 5.871], [6.315, 7.93, 14.059], [9.794, 1.274, 10.667], [0.21, 8.219, 6.077], [8.865, 1.983, 9.493], [8.786, 9.761, 6.92], [3.792, 5.361, 9.637], [6.623, 9.384, 8.345], [3.448, 2.837, 9.09], [7.683, 5.137, 8.751], [7.715, 7.196, 13.666], [4.848, 4.446, 7.473], [6.923, 8.059, 5.995], [3.56, 4.6, 5.22], [10.223, 6.446, 9.545], [5.136, 5.724, 11.832], [0.083, 6.417, 7.984], [1.589, 10.18, 9.439], [8.781, 2.547, 7.945], [9.114, 10.342, 11.115], [2.225, 2.693, 12.514], [4.747, 8.513, 14.09], [3.736, 7.288, 14.247], [0.452, 0.403, 5.817], [10.04, 2.17, 11.958], [10.4, 6.648, 6.374], [6.131, 1.59, 6.498], [0.321, 4.412, 13.148], [8.6, 8.231, 12.718], [1.228, 3.154, 5.422], [0.667, 2.839, 13.016], [7.602, 1.926, 7.057], [0.953, 1.858, 6.383], [10.0, 7.922, 10.482], [5.069, 4.354, 5.866], [8.869, 5.658, 9.78], [5.229, 7.501, 9.78], [6.106, 3.268, 12.256], [2.431, 1.623, 6.993], [10.278, 2.245, 7.438], [4.982, 0.459, 15.741], [8.716, 8.792, 11.234], [3.51, 1.493, 8.185], [5.62, 2.829, 5.546], [5.017, 1.381, 7.651], [6.065, 8.948, 9.817], [6.082, 4.735, 12.88], [8.871, 6.285, 5.887], [5.217, 5.943, 10.23], [0.786, 0.898, 10.113], [7.275, 6.494, 6.229], [7.454, 5.712, 13.009], [1.142, 7.698, 11.179], [2.263, 4.556, 7.483], [8.531, 4.134, 7.813], [5.478, 10.209, 10.53], [10.399, 9.663, 6.75], [6.222, 5.468, 5.474], [3.064, 0.186, 8.994], [1.862, 8.932, 10.427], [7.186, 9.444, 6.81], [0.704, 0.768, 17.036], [4.26, 10.293, 24.615], [1.342, 7.458, 12.683], [9.465, 8.012, 20.57], [9.497, 2.646, 22.613], [7.757, 7.853, 24.569], [7.763, 10.296, 24.618], [6.008, 3.894, 24.197], [6.03, 2.89, 20.516], [7.759, 1.236, 23.092], [0.808, 1.484, 20.88], [7.722, 1.465, 20.966], [4.258, 2.6, 24.564], [0.901, 0.443, 19.016], [4.263, 6.48, 23.092], [9.51, 0.116, 22.804], [0.649, 5.836, 17.231], [4.257, 5.044, 24.623], [2.516, 1.725, 18.898], [2.503, 2.64, 22.612], [0.763, 5.04, 24.627], [9.505, 7.894, 22.612], [6.012, 0.117, 22.8], [6.115, 6.864, 19.021], [4.271, 4.031, 20.735], [2.579, 6.902, 18.972], [2.499, 2.992, 20.507], [7.739, 6.715, 20.994], [0.738, 4.017, 20.73], [6.012, 9.145, 24.19], [6.006, 2.644, 22.609], [4.294, 5.497, 19.254], [7.758, 5.045, 24.627], [9.51, 2.831, 20.475], [9.437, 1.342, 19.022], [0.753, 2.598, 24.568], [9.507, 3.895, 24.202], [5.957, 8.178, 20.514], [6.011, 5.364, 22.808], [4.224, 9.307, 20.702], [7.76, 6.484, 23.097], [4.29, 6.79, 20.918], [0.497, 9.26, 20.156], [2.514, 9.142, 24.19], [0.764, 6.478, 23.095], [7.636, 0.271, 19.164], [4.251, 0.856, 17.138], [2.519, 7.889, 22.605], [7.752, 2.602, 24.57], [4.267, 7.851, 24.563], [9.511, 5.368, 22.815], [2.464, 8.243, 20.425], [4.26, 1.231, 23.09], [0.701, 5.494, 19.205], [0.765, 6.794, 20.924], [8.33, 9.798, 17.53], [9.386, 6.841, 19.001], [0.768, 7.848, 24.562], [7.637, 5.54, 17.155], [2.511, 5.362, 22.805], [9.511, 9.147, 24.195], [5.887, 9.523, 18.826], [9.537, 4.23, 18.918], [0.761, 10.289, 24.621], [7.814, 5.428, 19.235], [4.261, 0.305, 19.189], [4.269, 1.495, 20.888], [2.508, 0.114, 22.801], [0.759, 1.23, 23.094], [2.509, 3.894, 24.198], [2.571, 9.651, 18.851], [6.012, 7.893, 22.605], [9.756, 4.95, 15.51], [4.782, 9.284, 15.603], [4.492, 1.325, 12.205], [6.909, 7.907, 16.888], [6.093, 1.604, 18.924], [7.461, 8.325, 10.423], [4.483, 9.614, 13.007], [6.54, 0.824, 15.662], [2.323, 2.392, 16.248], [9.085, 0.872, 15.741], [4.122, 1.39, 14.7], [6.143, 3.72, 16.458], [2.719, 5.276, 13.094], [2.66, 6.867, 16.468], [2.196, 4.729, 15.286], [2.503, 4.376, 18.909], [8.392, 3.062, 15.923], [7.786, 3.977, 20.72], [7.846, 9.246, 20.464], [6.016, 4.265, 18.945]]}, "run_times": ["melt and quench of 2 cells with the learned potential PET-MAD, 64 runs (164 atoms): 2,915 to 5,634 s each on 4 vCPUs (AMD EPYC, Intel Xeon).", "r²SCAN relaxation, 128 runs (164 atoms): 361 to 2,056 s each on 16 vCPUs (AMD EPYC, Intel Xeon).", "HSE06 single point, 4 runs (164 atoms): 862 to 1,192 s each on 16 vCPUs (AMD EPYC)."]}